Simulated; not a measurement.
{"formula": "Sc6MnSb2", "space_group": "P-62m", "property": "relaxed structure and formation energy", "method": {"name": "r²SCAN", "program": "dft", "known_error": "On magnetic metals in our tests, it missed measured formation enthalpies by 0.08 eV per atom and volumes by 2% on average. Its competing phases and elements may have used one too. Put on one zero, their energies agreed within 0.13 meV per atom in nine of ten, but about one magnetic run in fifty ended in another state."}, "notes": ["A learned potential took the relaxation's first steps, and DFT finished it. No distortion of lower symmetry was looked for, except any that an order of spins or orbitals brings, so the crystal may be unstable against one.", "The values with spin–orbit coupling rest on a further run, with no atom moved and the spins started along c. All the others leave it out.", "The hull is built from a list of measured and predicted phases of these elements, in the same method. Most of those were relaxed by a learned potential and then loosely by DFT, which in a few left the potential's cell as it was.", "In our tests the cohesive energies of 22 transition metals missed by 0.4 eV per atom on average, and a compound carries its elements' errors in proportion.", "The states at the Fermi level are averaged over about 0.1 eV.", "A label such as Sc1 counts that element's sites, in the structure's order.", "Our list of phases has no other structure of this formula, so none was compared.", "r²SCAN can give a metal moments that are too large, or that the real one lacks, and can choose the wrong order."], "structure": {"cell": {"a": 7.59, "c": 4.122}, "sites": [["Sc", "3f", 0.4004, 0, 0], ["Sc", "3g", 0.7629, 0, 0.5], ["Mn", "1a", 0, 0, 0], ["Sb", "2d", "1/3", "2/3", 0.5]], "relaxed_in": "r²SCAN", "before_relaxation": {"source": "a calculated one, made by putting other elements into a structure from the Materials Project or the Crystallography Open Database and relaxing it with the learned potential PET-OMat", "space_group": "P-62m", "cell": {"a": 7.634, "c": 3.979}, "sites": [["Sc", "3f", 0.3899, 0, 0], ["Sc", "3g", 0.7656, 0, 0.5], ["Mn", "1a", 0, 0, 0], ["Sb", "2d", "1/3", "2/3", 0.5]]}}, "values": {"formation_energy_eV_per_atom": -0.645, "energy_above_hull_meV_per_atom": 0, "cohesive_energy_eV_per_atom": 4.25, "band_gap_eV": 0.0, "states_at_fermi_level_per_eV_per_atom": 0.47, "unenhanced_sommerfeld_coefficient_mJ_per_K2_per_mol_of_atoms": 1.11, "density_g_per_cm3": 4.59, "volume_Å3_per_atom": 22.85, "magnetic_order": "ferrimagnetic", "kind_of_order_is_decided_in_this_method": true, "net_moment_μB_per_formula_unit": 1.22, "formation_energy_with_spin_orbit_eV_per_atom": -0.644, "band_gap_with_spin_orbit_eV": 0.0, "states_at_fermi_level_with_spin_orbit_per_eV_per_atom": 0.46, "dimensions_of_bonding": 3, "is_polar": false, "nearest_neighbours_Å": {"Sc–Mn": 2.74, "Sc–Sb": 2.96}, "neighbours": {"Sc1": "1 Mn at 3.04 Å, 4 Sb at 3.10 Å and 6 Sc (4 at 3.35 and 2 at 3.44 Å)", "Sc2": "2 Mn at 2.74 Å, 2 Sb at 2.96 Å and 8 Sc (2 at 3.12, 4 at 3.35 and 2 at 3.44 Å)", "Mn": "9 Sc (6 at 2.74 and 3 at 3.04 Å) [tricapped trigonal prism]", "Sb": "9 Sc (3 at 2.96 and 6 at 3.10 Å)"}, "lowest_mixture_of_other_formulas": [{"formula": "Sc2Sb", "space_group": "P4/nmm", "share_of_atoms": 0.667, "formation_energy_eV_per_atom": -0.899, "structure_is_from": "the Materials Project"}, {"formula": "ScMn2", "space_group": "Fd-3m", "share_of_atoms": 0.167, "formation_energy_eV_per_atom": -0.138, "structure_is_by_analogy": true}, {"formula": "Sc", "share_of_atoms": 0.167}], "energy_above_that_mixture_meV_per_atom": -22}, "notes_on_the_results": {"notes": ["The formation energy is relative to hcp Sc (ferromagnetic in r²SCAN, unlike the real metal; the moments lower that metal by about 40 meV per Sc atom), antiferromagnetic δ-Mn (lower in r²SCAN than its usual form) and rhombohedral Sb.", "The relaxed crystal is itself among the listed phases, one built by analogy with a form of Sc₆FeSb₂."]}, "run_times": {"relaxation_and_ground_state": ["The learned potential PET-OMat, first guess at the structure, which DFT may not use (9 atoms): 8 s on 4 vCPUs (AMD EPYC).", "r²SCAN single point, 2 runs (9 atoms, spin-polarised): 34 s (54 k-points) and 73 s (270 k-points, light settings) on 4 vCPUs (AMD EPYC).", "r²SCAN relaxation, 3 runs (spin-polarised): from 28 s (9 atoms, 250 k-points, 6 steps) to 98 s (36 atoms, 48 k-points, 4 steps) on 16 vCPUs (AMD EPYC), summing to 3.2 min.", "r²SCAN single point, 4 runs (9 atoms, spin-polarised): from 35 s (360 k-points, light settings) to 56 s (588 k-points) on 4 vCPUs (AMD EPYC), summing to 2.9 min.", "r²SCAN single point, 6 runs (spin-polarised): from 27 s (18 atoms, 135 k-points, light settings) to 2.1 min (36 atoms, 120 k-points) on 16 vCPUs (AMD EPYC), summing to 6.5 min.", "r²SCAN single point with band energies (9 atoms, 588 k-points, bands at 120 k-points, spin-polarised): 48 s on 16 vCPUs (AMD EPYC).", "r²SCAN single point with density of states (9 atoms, 112 k-points, 896-point k-mesh for the density of states, spin-polarised): 23 s on 16 vCPUs (AMD EPYC).", "r²SCAN+SOC single point with density of states (9 atoms, 112 k-points, 896-point k-mesh for the density of states): 1.9 min on 16 vCPUs (AMD EPYC).", "Together these used 3.7 vCPU-hours."]}}